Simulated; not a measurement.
{"formula": "SrCaTe4", "space_group": "P4/nbm", "property": "effective masses", "method": {"name": "r²SCAN+rVV10 without spin–orbit coupling or phonons, as the bare bands' conductivity masses, averaged over each edge's carriers at 300 K", "program": "The DFT code and BoltzTraP2 26.3.1"}, "notes": ["A carrier's mass is the harmonic mean over directions.", "The distance to the next band is the least at one k-point, among the states within 0.1 eV of the edge.", "Spin–orbit coupling on its heavy atoms can change the masses markedly.", "Coordinates of k are in the reciprocal axes of the conventional cell."], "caution": "Some of these results are doubtful; see the notes after them.", "values": {"electron_mass_mₑ": 0.45, "electron_masses_by_direction_mₑ": {"in the ab plane": 0.32, "along c": 2.7}, "electron_density_of_states_mass_mₑ": 2.3, "effective_density_of_conduction_states_at_300_K_per_cm3": 8.7e+19, "conduction_bottom_at": "near k = (0.28, 0.28, 0.04)", "distance_to_the_next_conduction_band_eV": 0.09, "hole_mass_mₑ": 0.35, "hole_masses_by_direction_mₑ": {"in the ab plane": 0.25, "along c": 1.5}, "hole_density_of_states_mass_mₑ": 0.45, "effective_density_of_valence_states_at_300_K_per_cm3": 7.5e+18, "valence_top_at": "Γ", "distance_to_the_next_valence_band_eV": 0.4}, "structure": {"origin_choice": 2, "cell": {"a": 6.93, "c": 8.159}, "sites": [["Sr", "2a", 0.25, 0.25, 0], ["Ca", "2b", 0.25, 0.25, 0.5], ["Te", "8m", 0.1076, 0.8924, 0.2614]], "relaxed_in": "r²SCAN+rVV10", "starting_structure": "a calculated one from the Alexandria database"}, "ground_state": {"method": "r²SCAN+rVV10", "program": "dft", "energy_above_hull_meV_per_atom": 30, "magnetic_order": "none"}, "notes_on_the_results": {"notes": ["The gap of these bands, 0.40 eV, is well under HSE06's with spin–orbit coupling, 0.69, so a light band's mass is probably too light.", "The remaining notes are on the crystal's structure and ground state.", "In r²SCAN+rVV10, a gap as narrow as this crystal's is often half the real one, or less."], "on_the_method": {"known_error": "These bands' gap is far from HSE06's, which our tests don't cover, and a light band's mass can then be off by a factor of two or more."}}, "run_times": {"this_property": ["r²SCAN+rVV10 single point with band energies, 6 runs (12 atoms, 64 k-points): from 8 s (bands at 24 k-points) to 32 s (bands at 320 k-points) on 16 vCPUs (AMD EPYC), summing to 2.2 min.", "r²SCAN+rVV10 single point with band energies (12 atoms, 64 k-points, bands at 2 k-points): 15 s on 4 vCPUs (AMD EPYC).", "BoltzTraP2, band interpolation and Boltzmann transport (12 atoms, 6 bands, 631 irreducible k-points): 11 s on 4 vCPUs (AMD EPYC).", "Together these used 37 vCPU-minutes."]}}